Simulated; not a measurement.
{"formula": "Cs3(B12H12)Br", "space_group": "R-3m", "property": "lattice thermal conductivity", "of": {"temperature_K": 300}, "method": {"name": "the phonons' Boltzmann equation with three-phonon, four-phonon and isotope scattering, and wave-like tunnelling between branches, on forces from r²SCAN", "program": "The DFT code, and phono3py 4.13, with our own scripts for the force constants, the four-phonon rates and the isotopes' scattering", "known_error": "In our test of r²SCAN near 300 K on 44 crystals that are bonded in three dimensions, it lay typically 13% above single crystals' measured values and 50% above polycrystals', and one in ten was off by a factor of 2. None of those was a metal or a magnet, or held hydrogen. Our first tests had four-phonon rates from the quartic constants alone. With this record's method, on r²SCAN's or r²SCAN+rVV10's forces from the DFT code, 68 crystals' conductivities near 300 K lay a median of 12% above their measured values, and missed them by a factor of 1.3 on average. Most of those have no molecular ion."}, "notes": ["The crystal is taken as perfectly ordered, and any mixing of its elements on one kind of site, as in a solid solution, would usually lower the conductivity, and greatly if their masses differ widely.", "The conductivity is a mean over directions, for the perfect lattice as it is at 0 K, whether or not that survives to this temperature.", "The force constants were fitted to the forces in 50 randomly displaced supercells, with Born charges found by perturbation theory with r²SCAN.", "The strongest bonds set the cubic forces' share, which says little of a loosely held atom.", "The carriers' medians are weighted by the heat that each mode carries, and that of the free path needn't be the product of the other two. These medians follow whichever modes still carry the heat, so more scattering can raise them.", "Branches are counted from the lowest at each wavevector.", "The phonons' mesh has 225 wavevectors, and a listed mode's share of the heat is that of all its equivalent wavevectors together. The modes nearest Γ also stand for the longer waves that the mesh misses, so their shares, and those of the lowest frequencies, depend on the mesh.", "Tunnelling between branches is in the conductivity, and is left out of the shares of the heat and of the medians.", "The grains' walls are taken to scatter every phonon. The values by axis within one grain have the bulk crystal's tunnelling.", "Hydrogen's zero-point motion is large, and its effect on the force constants is left out. In our test, r²SCAN gave LiH 1.5 times its measured conductivity, and NaH 3 times a pressed pellet's.", "Wavevectors q are in the reciprocal axes of the conventional cell.", "The remaining notes are on the crystal's structure and ground state.", "The gap in r²SCAN is typically 20 to 30% too narrow, by our tests."], "structure": {"cell": {"a": 10.498, "c": 11.839}, "sites": [["Cs", "9d", 0.5, 0, 0.5], ["B", "18h", 0.0564, 0.9436, 0.3866], ["B", "18h", 0.0912, 0.9088, 0.5269], ["H", "18h", 0.0966, 0.9034, 0.3067], ["H", "18h", 0.1559, 0.8441, 0.5469], ["Br", "3a", 0, 0, 0]], "relaxed_in": "r²SCAN", "starting_structure": "a calculated one from the Materials Project"}, "values": {"conductivity_W_per_m_K": 0.55, "conductivity_by_axis_W_per_m_K": {"a": 0.54, "b": 0.54, "c": 0.57}, "isotopically_pure_conductivity_W_per_m_K": 0.56, "conductivity_in_100_nm_grains_W_per_m_K": 0.48, "conductivity_by_axis_within_one_100_nm_grain_W_per_m_K": {"a": 0.47, "b": 0.47, "c": 0.51}, "frequency_below_which_heat_is_carried_in_100_nm_grains_cm-1": {"50%": 31, "90%": 60}, "percent_of_heat_by_the_lowest_three_branches_in_100_nm_grains": 70, "lattice_thermal_diffusivity_mm2_per_s": 0.42, "isochoric_heat_capacity_MJ_per_m3_K": 1.32, "heat_carriers": {"median_free_path_nm": 12, "median_speed_km_per_s": 1.4, "median_lifetime_ps": 8.5, "percent_of_heat_capacity_that_carries_half_the_heat": 1.2}, "frequency_below_which_heat_is_carried_cm-1": {"50%": 27, "90%": 59}, "percent_of_heat_by_frequency_cm-1": {"0 to 20": 17, "20 to 30": 36, "30 to 40": 20, "40 to 50": 7, "50 to 60": 11, "60 to 70": 4, "over 70": 5}, "percent_of_heat_by_branch": {"1": 24, "2": 25, "3": 24, "4": 2, "5": 1, "6": 3, "7 to 84": 21}, "modes_that_carry_the_most_heat": [{"branch": 3, "at": "q = (1/5, 0, 0)", "equivalent_wavevectors": 6, "frequency_cm-1": 23, "speed_km_per_s": 2.9, "lifetime_ps": 15, "percent_of_heat": 11.5}, {"branch": 2, "at": "q = (1/5, 0, 0)", "equivalent_wavevectors": 6, "frequency_cm-1": 14, "speed_km_per_s": 1.9, "lifetime_ps": 16, "percent_of_heat": 5.5}, {"branch": 3, "at": "q = (1/5, 0, 1/3)", "equivalent_wavevectors": 6, "frequency_cm-1": 35, "speed_km_per_s": 2.4, "lifetime_ps": 6.3, "percent_of_heat": 3.6}, {"branch": 1, "at": "q = (1/5, 0, 0)", "equivalent_wavevectors": 6, "frequency_cm-1": 13, "speed_km_per_s": 1.7, "lifetime_ps": 12, "percent_of_heat": 3.3}, {"branch": 3, "at": "q = (0, 0, 1/3)", "equivalent_wavevectors": 2, "frequency_cm-1": 25, "speed_km_per_s": 2.4, "lifetime_ps": 12, "percent_of_heat": 3.1}, {"branch": 3, "at": "q = (0, 1/5, 1/3)", "equivalent_wavevectors": 6, "frequency_cm-1": 34, "speed_km_per_s": 2.4, "lifetime_ps": 5.3, "percent_of_heat": 3.0}, {"branch": 1, "at": "q = (1/5, 1/5, 1/3)", "equivalent_wavevectors": 12, "frequency_cm-1": 25, "speed_km_per_s": 1.4, "lifetime_ps": 9.8, "percent_of_heat": 2.9}, {"branch": 2, "at": "q = (1/5, 1/5, 1/3)", "equivalent_wavevectors": 12, "frequency_cm-1": 27, "speed_km_per_s": 1.4, "lifetime_ps": 9.2, "percent_of_heat": 2.8}], "heat_capacity_weighted_anharmonic_linewidth_percent_of_frequency": 3.2, "cubic_forces_at_classical_thermal_displacements_percent_of_harmonic": 16, "four_phonon_percent_of_heat_carrying_phonons_scattering": 12, "tunnelling_percent_of_conductivity": 14}, "ground_state": {"method": "r²SCAN", "program": "dft", "energy_above_hull_meV_per_atom": 0, "magnetic_order": "none"}, "notes_on_the_results": {"notes": ["The isotopes' scattering is by Tamura's formula, with each atom's density of modes from our own sum over 11,904 wavevectors, in place of phono3py's widths.", "The four-phonon rates are our own sum of the golden rule. Beside the quartic constants, their amplitude has the cubic ones in second order, which cancel much of the quartic term where stiff bonds swing.", "Resonances, which the three-phonon rates already count, are subtracted from the four-phonon ones, and a rate that then falls below zero is set to zero.", "The tunnelling is calculated without the isotopes' widths, since Tamura's formula overstates those in this crystal's very narrow bands.", "The conductivity along c may not be converged, since the mesh of phonons has no more wavevectors along c than the coarser one that checks it.", "The conductivity would be 17% higher without four-phonon scattering, and 1% higher in the relaxation-time approximation.", "Our own correction for the longest sound waves, which phono3py's mesh samples poorly, gives 15% of the conductivity.", "Tunnelling isn't calculated again for the mean values without four-phonon scattering, with one isotope of each element and in grains, but is held at 0.07 W/(m K).", "By the fitted force constants, the lowest optical mode at Γ is 42 cm⁻¹, moving the atoms mostly along c, with 85% of its kinetic energy on Cs; and the lowest mode of the waves that double the cell, at q = (1/2, 0, 1/2), is 30 cm⁻¹, with 74% of its kinetic energy on Cs and 26% on Br. Under 40 cm⁻¹ the fit can be off by tens of cm⁻¹, and can hide a weak instability.", "A separate calculation of its harmonic spectrum, by frozen waves, found no imaginary mode at its own wavevectors."]}, "run_times": {"this_property": ["Drawing of randomly displaced supercells: 2 s on 4 vCPUs (Intel Xeon).", "r²SCAN single point, 54 runs: from 6 s (84 atoms, 4 k-points) to 23 s (140 atoms, 2×2×2 k-mesh) on 16 vCPUs (AMD EPYC), summing to 9.7 min.", "r²SCAN DFPT permittivity and Born charges with their ground state (28 atoms, 32 k-points, further k-points of its own for the field's response): 15 s on 16 vCPUs (AMD EPYC).", "phono3py and our own script, phonon Boltzmann transport with three-phonon scattering and randomly sampled four-phonon processes, after a fit of force constants to given forces (28 atoms, 225 three-phonon q-points): 26 min on 16 vCPUs (AMD EPYC).", "Together these used 9.7 vCPU-hours."]}}